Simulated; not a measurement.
{"property": "cleavage", "host": "TiSi2", "host_structure": "C49", "plane": "(1 1 0)", "series": ["The cleavage of C49 TiSi2", "The cleavage of C49 crystals on (1 1 0)"], "definition": "The work of separation is the energy to part the crystal at a cut, per unit area, and so is the sum of the two new faces' energies. The rigid one moves the two sides apart with no atom relaxed, and the traction is its slope with the opening. The cut is the one with the lowest relaxed work that was found in the plane's own cell, and the lowest work also counts any wider cell that was searched. Griffith's toughness is the stress intensity at which a sharp mode-I crack on this plane releases the lowest work, by anisotropic elasticity in plane strain. It is given as a range over the directions of the crack's front. It leaves out lattice trapping and plastic flow, so a ductile metal's real toughness is far higher. The z axis is the plane's normal, so a slab's upper face is (1 1 0).", "method": "r²SCAN in VASP 6.6.1 (a patched build), on 30 atoms that are 17.1 Å thick, in a cell of 3.57 × 6.99 Å, with about 12.5 Å of vacuum once they're apart. The learned potential PET-MAD ranked 14 cuts of the plane's own cell, and searched the lowest for other forms, in 144 relaxations from shakes and bursts of heat. It searched 3 doubled cells likewise, for reconstructions and stepped cuts, in 1178 more. r²SCAN then relaxed the starts that are listed, and every value and structure here is DFT's. No atom was added or removed, and a reconstruction of a longer period would be missed. Proposed forms in which a layer peels off were left out, since in a metastable crystal they begin another phase. So were clean faces on which the search's heat or hard shakes had put an atom on another element's site, or sunk one metal below another, which takes diffusion. The slab's middle, with 8 of its atoms, was held as in the crystal. The rest was relaxed on 20 k-points, and the energy is on 54 k-points, with Methfessel–Paxton smearing of 0.2 eV and, where its faces differ, a dipole correction. A relaxation had that only if the slab has a gap and its two vacuum levels differ by over 1 eV. The closed cell has the same points in the plane, and its cut was opened by lengthening its third vector, with fewer points along that as it opens, which can move the curve's tail by up to 3% of the work. All values are from plane waves to 600 eV and the PAW datasets Ti_sv_GW and Si. Stresses were corrected for the basis's Pulay stress. Moments, parallel on each face, were tried on any d elements among the atoms that lose bonds. A magnetic state is given if it's over 4 meV lower, so where moments are just setting in, a traction can be too high by a few per cent of the peak. PBEsol, RPBE and r²SCAN+rVV10 repeated the key energies, and the traction at r²SCAN's peak, as single points on its structures, strained to their own lattices, but for r²SCAN+rVV10, which is on r²SCAN's. The other functionals had the starting moments of r²SCAN's magnetic states, and tried no others. Bader's charges are from critic2. Neighbours are listed out to 3.06 Å, or to 1.22 times the nearest one's distance if that is more, and gaps are those on the k-mesh. There is no spin–orbit coupling, zero-point motion or temperature.", "known_errors": "The main method missed its check against published measurements, most of them taken from abstracts or at second hand: Griffith's toughness was off by 64% (1.3 MPa√m) at the median of 12 measured planes of metallic crystals, and too low in 9, as plastic flow adds to the real one, and the order was right in 60% of the pairs whose measurements differ by over 30%. The plane of lowest toughness was one that is seen to cleave most readily in 36 of 47 crystals. In a sample of planes, a finer k-mesh or a thicker slab moved the work by under 1%, but by 3% where a face reconstructs deeply. Single points in a second code, our DFT code, on the same structures gave most works within 2%, and all within about 4%. With dispersion a slab still attracts its images: twice the vacuum raised such functionals' works by up to 0.013 J/m², which is 3% of a layered crystal's. A harder search of the wider cells was then added wherever a wider form competes, except in metallic elements, but such a plane may have a still lower one. The traction is that of the cut of the lowest rigid work, and on the learned potential another cut's peak is over 10% lower in 4% of planes.", "doubts": ["Some of these results are doubtful; see the notes after them."], "rigid_work_of_separation_J_per_m2": {"r2SCAN": 4.33, "PBEsol": 4.64, "RPBE": 3.78, "r2SCAN+rVV10": 4.8}, "relaxed_work_of_separation_J_per_m2": {"r2SCAN": 3.9, "PBEsol": 4.23, "RPBE": 3.33, "r2SCAN+rVV10": 4.38}, "agreement_on_the_lowest_work": "The methods span 1.05 J/m², or 27% of their mean size.", "peak_traction_GPa": {"r2SCAN": 28.9, "PBEsol": 30.3, "RPBE": 25.9, "r2SCAN+rVV10": 29.8}, "agreement_on_the_traction": "The methods span 4.4 GPa, or 15% of their mean size.", "opening_at_the_peak_r2SCAN_ang": 0.56, "Griffith_toughness_r2SCAN_MPa_sqrt_m": [1.02, 1.07], "stiffness_along_the_normal_r2SCAN_GPa": 290, "cut": {"bonds_broken_in_the_cell": "2 Si–Si of 2.51 Å, 4 Ti–Si of 2.58 Å, 2 Ti–Si of 2.66 Å, 2 Ti–Si of 2.81 Å", "outermost_atoms": "1 Ti on both faces", "gap_between_its_atomic_planes_ang": 0.7, "bonds_broken_per_nm2": 40.1, "rigid_work_per_broken_bond_r2SCAN_eV": 0.67}, "perfect_crystal_r2SCAN": {"space_group": "Cmcm (63)", "conventional_cell_to_which_the_indices_refer": {"a_ang": 3.526, "b_ang": 13.524, "c_ang": 3.565}, "atoms": [{"element": "Ti", "neighbours_ang": "4 Si at 2.580, 4 Si at 2.661, 2 Si at 2.806", "bader_charge_e": 1.21}, {"element": "Si", "neighbours_ang": "4 Si at 2.507, 4 Ti at 2.661", "bader_charge_e": -0.46}, {"element": "Si", "neighbours_ang": "2 Si at 2.378, 4 Ti at 2.580, 2 Ti at 2.806", "bader_charge_e": -0.75}]}, "rigid_opening_r2SCAN": {"columns": ["opening_ang", "energy_J_per_m2", "traction_GPa", "largest_moment_muB"], "rows": ["0 | 0.0 | 0.07 | –", "0.15 | 0.123 | 15.2 | –", "0.3 | 0.424 | 24.0 | –", "0.45 | 0.822 | 28.1 | –", "0.56 | 1.138 | 28.9 | –", "0.6 | 1.254 | 28.9 | –", "0.8 | 1.813 | 26.5 | –", "1.05 | 2.412 | 21.0 | –", "1.4 | 3.016 | 14.1 | –", "1.9 | 3.56 | 7.69 | 0.35", "2.6 | 3.948 | 3.86 | 0.53", "3.6 | 4.209 | 1.5 | 0.63", "apart | 4.332 | – | 0.66"]}, "starts_on_the_coarser_mesh_r2SCAN": [{"start": "the rigid cut", "work_J_per_m2": 3.9, "ended": "as the one given"}, {"start": "the rigid cut", "cut": {"bonds_broken_in_the_cell": "2 Si–Si of 2.51 Å, 4 Ti–Si of 2.58 Å, 2 Ti–Si of 2.66 Å, 2 Ti–Si of 2.81 Å", "outermost_atoms": "1 Si on both faces", "gap_between_its_atomic_planes_ang": 0.66}, "work_J_per_m2": 4.24}, {"start": "the rigid cut", "cut": {"bonds_broken_in_the_cell": "2 Si–Si of 2.38 Å, 2 Si–Si of 2.51 Å, 4 Ti–Si of 2.58 Å, 2 Ti–Si of 2.66 Å, 2 Ti–Si of 2.81 Å", "outermost_atoms": "1 Si on both faces", "gap_between_its_atomic_planes_ang": 0.4}, "work_J_per_m2": 4.48}, {"start": "the potential's lowest", "cut": {"bonds_broken_in_the_cell": "2 Si–Si of 2.51 Å, 4 Ti–Si of 2.58 Å, 2 Ti–Si of 2.66 Å, 2 Ti–Si of 2.81 Å", "outermost_atoms": "1 Si on both faces", "gap_between_its_atomic_planes_ang": 0.66}, "work_J_per_m2": 4.2}, {"start": "a shake of the best", "work_J_per_m2": 3.9}, {"start": "the potential's lowest", "cells": 2, "cut": "another, which is stepped", "work_J_per_m2": 4.05}, {"start": "the potential's lowest", "cells": 2, "cut": "another, which is stepped", "work_J_per_m2": 4.12}, {"start": "the potential's lowest", "cells": 2, "cut": "another, which is stepped", "work_J_per_m2": 4.04}], "relaxed_slab_r2SCAN": {"work_function_eV": 3.38, "outermost_atoms_of_either_face": [{"element": "Ti", "depth_ang": 0.0, "moved_outwards_ang": -0.23, "moved_sideways_ang": 0.01, "neighbours_ang": "1 Si at 2.475, 2 Si at 2.495, 2 Si at 2.593, 1 Si at 2.713", "bader_charge_e": 1.18}, {"element": "Si", "depth_ang": 0.3, "moved_outwards_ang": -0.03, "moved_sideways_ang": 0.06, "neighbours_ang": "2 Si at 2.461, 2 Ti at 2.593, 1 Ti at 2.679", "bader_charge_e": -0.57}, {"element": "Si", "depth_ang": 0.73, "moved_outwards_ang": 0.2, "moved_sideways_ang": 0.06, "neighbours_ang": "2 Si at 2.366, 2 Ti at 2.677, 1 Ti at 2.713, 1 Ti at 2.989", "bader_charge_e": -0.41}, {"element": "Si", "depth_ang": 1.3, "moved_outwards_ang": 0.02, "moved_sideways_ang": 0.14, "neighbours_ang": "2 Si at 2.366, 2 Ti at 2.495, 2 Ti at 2.606, 1 Ti at 2.685", "bader_charge_e": -0.9}, {"element": "Si", "depth_ang": 1.96, "moved_outwards_ang": 0.02, "moved_sideways_ang": 0.03, "neighbours_ang": "2 Si at 2.461, 1 Ti at 2.475, 2 Si at 2.532, 2 Ti at 2.658, 1 Ti at 2.704", "bader_charge_e": -0.48}], "structure": {"cell_ang": [[3.565, 0.0, 0.0], [0.0, 6.988, 0.0], [0.0, 0.0, 28.9]], "atoms_ang": ["Ti -0.891 -6.532 6.478", "Si -2.674 -4.673 6.777", "Si -0.891 -2.157 7.210", "Si -2.674 -0.709 7.778", "Si -0.891 1.967 8.438", "Ti -2.674 3.869 8.960", "Ti -0.891 -7.434 9.661", "Si -2.674 -5.525 10.164", "Si -0.891 -2.994 10.800", "Si -2.674 -1.472 11.206", "Si -0.891 1.050 11.854", "Ti -2.674 2.968 12.369", "Ti -0.891 -8.305 13.074", "Si -2.674 -6.389 13.573", "Si -0.891 -3.875 14.229", "Si -2.674 -2.352 14.626", "Si -0.891 0.163 15.281", "Ti -2.674 2.079 15.781", "Ti -0.891 -9.195 16.485", "Si -2.674 -7.276 17.001", "Si -0.891 -4.754 17.648", "Si -2.674 -3.232 18.054", "Si -0.891 -0.702 18.690", "Ti -2.674 1.207 19.193", "Ti -0.891 -10.095 19.894", "Si -2.674 -8.193 20.416", "Si -0.891 -5.518 21.076", "Si -2.674 -4.070 21.645", "Si -0.891 -1.553 22.077", "Ti -2.674 0.305 22.376"]}}, "notes_on_the_results": {"doubts": ["From either of two starts, a single point for PBEsol's value kept under half the moments of the state that it repeats, so it may be another magnetic state's.", "r²SCAN gave the host's atoms at the faces moments of up to 0.66 μB, though the crystal isn't a magnet. It tends to overstate metals' magnetism."]}, "run_times": ["r²SCAN relaxation of the crystal, in VASP (6 atoms): 825 s on 32 vCPUs (AMD EPYC).", "a search of cuts and their faces on the learned potential PET-MAD (30 atoms): 361 s on 16 vCPUs (Intel Xeon).", "r²SCAN relaxation of a slab, in VASP, 11 runs (30 to 60 atoms): 753 to 6,379 s each on 32 vCPUs (AMD EPYC, Intel Xeon).", "r²SCAN trial of moments, in VASP (30 atoms): 772 s on 32 vCPUs (AMD EPYC).", "r²SCAN relaxation of a slab, from a shake, in VASP (30 atoms): 1,116 s on 32 vCPUs (AMD EPYC).", "r²SCAN single point of a slab, in VASP, 5 runs (30 atoms): 316 to 1,647 s each on 32 vCPUs (AMD EPYC, Intel Xeon).", "r²SCAN single point of the closed cell, in VASP (30 atoms): 540 s on 32 vCPUs (AMD EPYC).", "r²SCAN single point of a partly opened cut, in VASP, 11 runs (30 atoms): 378 to 1,997 s each on 32 vCPUs (AMD EPYC, Intel Xeon).", "PBEsol relaxation of the crystal, in VASP (6 atoms): 155 s on 32 vCPUs (AMD EPYC).", "PBEsol single point of the closed cell, in VASP (30 atoms): 242 s on 32 vCPUs (AMD EPYC).", "PBEsol single point of a slab, in VASP, 3 runs (30 atoms): 520 to 1,030 s each on 32 vCPUs (AMD EPYC, Intel Xeon).", "PBEsol single point of a partly opened cut, in VASP (30 atoms): 298 s on 32 vCPUs (Intel Xeon).", "RPBE relaxation of the crystal, in VASP (6 atoms): 186 s on 32 vCPUs (Intel Xeon).", "RPBE single point of the closed cell, in VASP (30 atoms): 195 s on 32 vCPUs (AMD EPYC).", "RPBE single point of a slab, in VASP, 3 runs (30 atoms): 369 to 1,092 s each on 32 vCPUs (AMD EPYC).", "RPBE single point of a partly opened cut, in VASP (30 atoms): 286 s on 32 vCPUs (AMD EPYC).", "r²SCAN+rVV10 single point of the closed cell, in VASP (30 atoms): 391 s on 32 vCPUs (AMD EPYC).", "r²SCAN+rVV10 single point of a slab, in VASP, 2 runs (30 atoms): 954 to 1,321 s each on 32 vCPUs (AMD EPYC).", "r²SCAN+rVV10 single point of a partly opened cut, in VASP (30 atoms): 572 s on 32 vCPUs (AMD EPYC).", "a search of faces in a wider cell on the learned potential PET-MAD, 8 runs (60 atoms): 409 to 1,454 s each on 16 vCPUs (AMD EPYC, Intel Xeon).", "r²SCAN phonons and stiffness of the unstrained crystal, in VASP (36 atoms): 14,177 s on 32 vCPUs (AMD EPYC)."]}